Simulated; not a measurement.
{"formula": "CdGeN2", "space_group": "I-42d", "property": "point defect", "of": {"defect": "Sb on Ge's site"}, "method": {"name": "r²SCAN supercell at one k-point, searched from several starting structures in PBEsol, relaxed in VASP, given its energies by single points in our DFT code, corrected for its size, and set against HSE06's band edges", "program": "VASP 6.6.1 for the supercells' structures, with our DFT code for their energies, our DFT code for the band edges and the permittivity, and pydefect 0.10.1 for the correction", "known_error": "Twenty donors' levels were 0.15 eV from measured ones on average, but the seven deeper than 0.1 eV were 0.4 off and the worst 1.4; formation energies were 0.5 eV off for Schottky and Frenkel pairs, nearly all in halides, and a like calculation of neutral oxygen vacancies was 0.8 eV off. All those tests but the oxygen vacancies' had VASP's energies for the supercells, and not our DFT code's. The cells weren't relaxed again in our DFT code, which would usually change the energies only slightly."}, "notes": ["Charges from +1 to −1 were calculated, in a supercell of 64 atoms whose images lie 9.8 Å apart. There, at one mean-value k-point, away from Γ, VASP relaxed nine defect structures with PBEsol, and then, with r²SCAN, the best at each charge that the defect held. A relaxation stops, often at its first step in the second functional, once it is predicted to gain under 4 meV more in the first or 8 meV in the second, and that gain is counted. One that runs out of steps may have up to 50 meV left. The size correction (after Kumagai and Oba) uses a static permittivity of 11.3 to 12.5 by axis.", "Only the nearest neighbours are listed, so longer bonds may be left out.", "The remaining notes are on the crystal's structure and ground state.", "The gap in r²SCAN is typically 20 to 30% too narrow, by our tests."], "caution": "Some of these results are doubtful; see the notes after them.", "structure": {"cell": {"a": 4.92, "c": 8.624}, "sites": [["Cd", "4a", 0, 0, 0], ["Ge", "4b", 0, 0, 0.5], ["N", "8d", 0.3186, 0.25, 0.125]], "relaxed_in": "r²SCAN", "starting_structure": "a calculated one from the Materials Project"}, "values": {"host_band_gap_eV": 2.02, "stable_charges": [1, 0], "further_charges_may_be_stable": true, "transition_levels": [{"charges": "+1/0", "above_valence_band_eV": 2.01, "below_conduction_band_eV": 0.02, "kind": "shallow donor"}], "formation_energy_with_fermi_level_at_valence_band_top_eV": {"+1": -0.1, "0": 1.91}, "formation_energy_with_fermi_level_in_mid_gap_eV": 0.91, "growth_for_these_energies": {"chemical_potentials_from_elements_at_0_K_eV": {"Sb": -0.22, "Ge": -0.38}, "in_equilibrium_with": ["elemental Cd", "solid Ge₃N₄ from the Materials Project", "solid Cd₃Sb₂ (structure by analogy)"]}}, "ground_state": {"method": "r²SCAN", "program": "our DFT code", "energy_above_hull_meV_per_atom": 10, "magnetic_order": "none"}, "notes_on_the_results": {"notes": ["Aligned by the mean electrostatic potential, HSE06's valence-band top lies 0.55 eV below r²SCAN's, and its conduction-band bottom 0.21 eV above r²SCAN's, whose gap is 1.27 eV with the supercell's settings. Unless it is said below, a deep level stays put while those edges move, so its depth changes by that edge's shift.", "The formation energies and levels are from single points in our DFT code with r²SCAN, at the same k-point, on the structures that VASP relaxed: the perfect cell's and the defect's at a charge of +1. The elements' energies are our DFT code's too, as the chemical potentials are. The structures, the spins, the orbitals that decide which states count and the band masses are VASP's. So are r²SCAN's own gap and band edges above.", "The level (+1/0) is shallow: no deeper state of its electron was found by a search that began in PBEsol, and a hydrogen-like model with a calculated band mass of 0.16 free-electron masses binds it by roughly 0.016 eV.", "At a charge of +1, it has 4 N at 1.98 Å, where Ge had 4 N at 1.86 Å.", "By these energies the crystal can't form from N₂ at 1000 K and 1 bar (−1.03 eV for N), so the growth that needs the least of that gas is taken, whether or not it is the best.", "At a charge of −1 the extra electrons spread widely from each of the search's usual starting structures that settled in PBEsol, whose conduction band lies too low. So three distorted starting structures were relaxed again at a k-point where that band lies 1.02 eV higher. None gave a settled structure with those electrons localised in the gap. A DX centre isn't ruled out.", "With the Fermi level less than 0.10 eV above the valence-band top its energy is below zero, so it would form until it had pushed the Fermi level back.", "The remaining notes are on the crystal's structure and ground state.", "The crystal lies 10 meV per atom above another structure of this formula, one from the Materials Project in space group Pna2_1."]}, "run_times": {"this_property": ["Our DFT code, r²SCAN single point (8 atoms, 5×5×5 k-mesh): 8 s on 4 vCPUs (AMD EPYC).", "Our DFT code, HSE06 single point with band energies (8 atoms, 128 k-points, bands at 1 k-point): 18 s on 16 vCPUs (AMD EPYC).", "Our DFT code, r²SCAN single point with band energies (8 atoms, 6×6×6 k-mesh, bands at 4 k-points): 10 s on 4 vCPUs (AMD EPYC).", "Our DFT code, r²SCAN DFPT Γ-point phonons, permittivity and Born charges with their ground state (8 atoms, 200 k-points, 600-point k-mesh for the density and further k-points of its own for the field's response): 42 s on 16 vCPUs (AMD EPYC).", "pydefect, finite-size charge corrections, 8 runs: 2 s each on 4 vCPUs (AMD EPYC), summing to 16 s.", "Our DFT code, r²SCAN single point, 2 runs (64 atoms, 1 k-point): 43 s and 62 s (charged cell) on 4 vCPUs (Intel Xeon).", "Its runs, timed or not, include those on the perfect crystal, and any on an element, but not those behind its hull of competing phases."]}}